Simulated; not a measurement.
{"series": "Crystals in P6/mmm with 2+3 Cu and 1 X in the primitive cell: Hall coefficients", "what_changes": "the element X, and at times its site or the structure's type", "about": "These values are gathered from the members' own records, and the series may have further members that aren't given here. A pair of members is compared in the methods that have both. The methods disagree on it if two put it in opposite orders, each by more than any stated margin, and it's otherwise too close to tell if one is within that margin. Signs are counted likewise. A percentage is null where the mean size is within the margin. Agreement between methods doesn't show that they're right.", "quantities": [{"quantity": "the mean weak-field Hall coefficient at 295 K, for equal mean free paths, in 1e-10 m³/C", "methods_and_checks": ["Plane-wave PAW DFT, on perfect crystals at zero pressure, some of which may really be disordered, or stable only at another pressure or temperature. The main method is r²SCAN. Every method takes the main one's 0 K lattice. The transport is semiclassical, and the scattering isn't calculated: all states are assumed to have equal paths. The mean is a third of the Hall tensor's trace, and is negative for electrons. Our Hall coefficients missed their lab check, which was fixed beforehand for equal paths. In 15 nonmagnetic compounds at room temperature, two of them silicides and none an aluminide, the main method's differed from the measured ones by a median 59%, with one sign wrong, and 5 of 14 elements' signs were wrong too. For equal times the compounds' differed by 57%, with no sign wrong. With the phonons' own scattering they differed by 39%, with no sign wrong, in the 14 that gave a value. Most of the measurements are of films or were read off figures, and three doubtful ones were left out. Other studies of three of our worst misses, which we looked for only afterwards, differ from those used by up to tenfold and lie nearer to ours, so these figures may overstate our errors up to twofold."], "members": [{"member": "CaCu5 (P6/mmm)", "r²SCAN": -1.47, "PBEsol": -1.29, "LAK": -1.4, "HSE06": -1.55}, {"member": "SrCu5 (P6/mmm)", "note": "For a field along at least one axis, the Hall coefficient's sign depends on the scattering.", "r²SCAN": -1.14, "PBEsol": -0.95, "LAK": -1.15, "HSE06": -1.18, "r²SCAN with spin–orbit coupling": -1.2}, {"member": "YCu5 (P6/mmm)", "note": "In HSE06 the program warned of a possible lower state, with a gap or unpaired spins, though true metals can get that warning too. None was searched for. In r²SCAN its ρλ differs 2.2-fold between directions, so a polycrystal's Hall coefficient can lie far from this mean.", "r²SCAN": -1.48, "PBEsol": -1.58, "LAK": -1.45, "HSE06": -1.85, "r²SCAN with spin–orbit coupling": -1.64}, {"member": "LaCu5 (P6/mmm)", "note": "In HSE06 the program warned of a possible lower state, with a gap or unpaired spins, though true metals can get that warning too. None was searched for. For a field along at least one axis, the Hall coefficient's sign depends on the scattering. In r²SCAN its ρλ differs 2.1-fold between directions, so a polycrystal's Hall coefficient can lie far from this mean.", "r²SCAN": -2.86, "PBEsol": -2.98, "LAK": -3.02, "HSE06": -2.87, "r²SCAN with spin–orbit coupling": -3.04}], "agreement": {"margin": 0.05, "all methods": {"on_each_member's_sign": {"agree": 4, "disagree": 0}, "on_each_pair's_order": {"agree": 5, "disagree": 0, "too_close_to_tell": 1}}, "PBEsol against r²SCAN": {"on_each_member's_sign": {"agree": 4, "disagree": 0}, "on_each_pair's_order": {"agree": 5, "disagree": 0, "too_close_to_tell": 1}, "mean_difference": 0.0375, "mean_absolute_difference_as_percent_of_the_mean_size": 8.5, "mean_absolute_difference_in_changes_between_members_as_percent_of_their_mean_size": 23.4}, "LAK against r²SCAN": {"on_each_member's_sign": {"agree": 4, "disagree": 0}, "on_each_pair's_order": {"agree": 5, "disagree": 0, "too_close_to_tell": 1}, "mean_difference": -0.0175, "mean_absolute_difference_as_percent_of_the_mean_size": 3.9, "mean_absolute_difference_in_changes_between_members_as_percent_of_their_mean_size": 14.1}, "HSE06 against r²SCAN": {"on_each_member's_sign": {"agree": 4, "disagree": 0}, "on_each_pair's_order": {"agree": 5, "disagree": 0, "too_close_to_tell": 1}, "mean_difference": -0.125, "mean_absolute_difference_as_percent_of_the_mean_size": 7.2, "mean_absolute_difference_in_changes_between_members_as_percent_of_their_mean_size": 21.7}, "r²SCAN with spin–orbit coupling against r²SCAN": {"on_each_member's_sign": {"agree": 3, "disagree": 0}, "on_each_pair's_order": {"agree": 3, "disagree": 0}, "mean_difference": -0.133, "mean_absolute_difference_as_percent_of_the_mean_size": 7.3, "mean_absolute_difference_in_changes_between_members_as_percent_of_their_mean_size": 7.0}}}, {"quantity": "the mean weak-field Hall coefficient at 295 K, for equal relaxation times, in 1e-10 m³/C", "methods_and_checks": ["Plane-wave PAW DFT, on perfect crystals at zero pressure, some of which may really be disordered, or stable only at another pressure or temperature. The main method is r²SCAN. Every method takes the main one's 0 K lattice. The transport is semiclassical, and the scattering isn't calculated: all states are assumed to have equal times. The mean is a third of the Hall tensor's trace, and is negative for electrons. Our Hall coefficients missed their lab check, which was fixed beforehand for equal paths. In 15 nonmagnetic compounds at room temperature, two of them silicides and none an aluminide, the main method's differed from the measured ones by a median 59%, with one sign wrong, and 5 of 14 elements' signs were wrong too. For equal times the compounds' differed by 57%, with no sign wrong. With the phonons' own scattering they differed by 39%, with no sign wrong, in the 14 that gave a value. Most of the measurements are of films or were read off figures, and three doubtful ones were left out. Other studies of three of our worst misses, which we looked for only afterwards, differ from those used by up to tenfold and lie nearer to ours, so these figures may overstate our errors up to twofold."], "members": [{"member": "CaCu5 (P6/mmm)", "r²SCAN": -1.04, "PBEsol": -0.778, "LAK": -0.926, "HSE06": -1.24}, {"member": "SrCu5 (P6/mmm)", "note": "For a field along at least one axis, the Hall coefficient's sign depends on the scattering.", "r²SCAN": -0.815, "PBEsol": -0.488, "LAK": -0.698, "HSE06": -0.956, "r²SCAN with spin–orbit coupling": -0.867}, {"member": "YCu5 (P6/mmm)", "note": "In HSE06 the program warned of a possible lower state, with a gap or unpaired spins, though true metals can get that warning too. None was searched for. In r²SCAN its ρλ differs 2.2-fold between directions, so a polycrystal's Hall coefficient can lie far from this mean.", "r²SCAN": -2.07, "PBEsol": -2.11, "LAK": -2.05, "HSE06": -2.39, "r²SCAN with spin–orbit coupling": -1.99}, {"member": "LaCu5 (P6/mmm)", "note": "In HSE06 the program warned of a possible lower state, with a gap or unpaired spins, though true metals can get that warning too. None was searched for. For a field along at least one axis, the Hall coefficient's sign depends on the scattering. In r²SCAN its ρλ differs 2.1-fold between directions, so a polycrystal's Hall coefficient can lie far from this mean.", "r²SCAN": -2.98, "PBEsol": -2.86, "LAK": -3.03, "HSE06": -3.97, "r²SCAN with spin–orbit coupling": -3.14}], "agreement": {"margin": 0.05, "all methods": {"on_each_member's_sign": {"agree": 4, "disagree": 0}, "on_each_pair's_order": {"agree": 6, "disagree": 0}}, "PBEsol against r²SCAN": {"on_each_member's_sign": {"agree": 4, "disagree": 0}, "on_each_pair's_order": {"agree": 6, "disagree": 0}, "mean_difference": 0.167, "mean_absolute_difference_as_percent_of_the_mean_size": 10.8, "mean_absolute_difference_in_changes_between_members_as_percent_of_their_mean_size": 16.5}, "LAK against r²SCAN": {"on_each_member's_sign": {"agree": 4, "disagree": 0}, "on_each_pair's_order": {"agree": 6, "disagree": 0}, "mean_difference": 0.0503, "mean_absolute_difference_as_percent_of_the_mean_size": 4.4, "mean_absolute_difference_in_changes_between_members_as_percent_of_their_mean_size": 7.9}, "HSE06 against r²SCAN": {"on_each_member's_sign": {"agree": 4, "disagree": 0}, "on_each_pair's_order": {"agree": 6, "disagree": 0}, "mean_difference": -0.413, "mean_absolute_difference_as_percent_of_the_mean_size": 23.9, "mean_absolute_difference_in_changes_between_members_as_percent_of_their_mean_size": 35.4}, "r²SCAN with spin–orbit coupling against r²SCAN": {"on_each_member's_sign": {"agree": 3, "disagree": 0}, "on_each_pair's_order": {"agree": 3, "disagree": 0}, "mean_difference": -0.044, "mean_absolute_difference_as_percent_of_the_mean_size": 5.0, "mean_absolute_difference_in_changes_between_members_as_percent_of_their_mean_size": 11.1}}}, {"quantity": "the transverse magnetoresistance at 295 K, in 10 T and for a path of 10 nm, in %", "methods_and_checks": ["Plane-wave PAW DFT, on perfect crystals at zero pressure, some of which may really be disordered, or stable only at another pressure or temperature. The main method is r²SCAN. Every method takes the main one's 0 K lattice. The transport is semiclassical, and the scattering isn't calculated: all states are assumed to have equal paths. It's a mean over three axes at right angles, and has no lab check."], "members": [{"member": "CaCu5 (P6/mmm)", "r²SCAN": 3.0, "PBEsol": 3.1, "LAK": 3.1, "HSE06": 3.0}, {"member": "SrCu5 (P6/mmm)", "r²SCAN": 2.7, "PBEsol": 2.7, "LAK": 2.8, "HSE06": 2.5, "r²SCAN with spin–orbit coupling": 2.6}, {"member": "YCu5 (P6/mmm)", "note": "In HSE06 the program warned of a possible lower state, with a gap or unpaired spins, though true metals can get that warning too. None was searched for.", "r²SCAN": 3.1, "PBEsol": 3.0, "LAK": 3.1, "HSE06": 2.6, "r²SCAN with spin–orbit coupling": 2.9}, {"member": "LaCu5 (P6/mmm)", "note": "In HSE06 the program warned of a possible lower state, with a gap or unpaired spins, though true metals can get that warning too. None was searched for.", "r²SCAN": 2.4, "PBEsol": 2.3, "LAK": 2.4, "HSE06": 2.2, "r²SCAN with spin–orbit coupling": 2.1}], "agreement": {"margin": 0.01, "all methods": {"on_each_member's_sign": {"agree": 4, "disagree": 0}, "on_each_pair's_order": {"agree": 5, "disagree": 1}}, "PBEsol against r²SCAN": {"on_each_member's_sign": {"agree": 4, "disagree": 0}, "on_each_pair's_order": {"agree": 5, "disagree": 1}, "mean_difference": -0.025, "mean_absolute_difference_as_percent_of_the_mean_size": 2.7, "mean_absolute_difference_in_changes_between_members_as_percent_of_their_mean_size": 29.2}, "LAK against r²SCAN": {"on_each_member's_sign": {"agree": 4, "disagree": 0}, "on_each_pair's_order": {"agree": 5, "disagree": 0, "too_close_to_tell": 1}, "mean_difference": 0.05, "mean_absolute_difference_as_percent_of_the_mean_size": 1.8, "mean_absolute_difference_in_changes_between_members_as_percent_of_their_mean_size": 16.7}, "HSE06 against r²SCAN": {"on_each_member's_sign": {"agree": 4, "disagree": 0}, "on_each_pair's_order": {"agree": 5, "disagree": 1}, "mean_difference": -0.225, "mean_absolute_difference_as_percent_of_the_mean_size": 8.0, "mean_absolute_difference_in_changes_between_members_as_percent_of_their_mean_size": 62.5}, "r²SCAN with spin–orbit coupling against r²SCAN": {"on_each_member's_sign": {"agree": 3, "disagree": 0}, "on_each_pair's_order": {"agree": 3, "disagree": 0}, "mean_difference": -0.2, "mean_absolute_difference_as_percent_of_the_mean_size": 7.3, "mean_absolute_difference_in_changes_between_members_as_percent_of_their_mean_size": 28.6}}}]}